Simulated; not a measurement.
{"material": "amorphous Ta₇₂Sr₂₈ oxide", "family": "amorphous high-κ oxides", "design": {"base": "Ta", "second": "Sr", "second_percent": 28, "third": null, "third_percent": 0, "fourth": null, "fourth_percent": 0, "nitrogen": 0}, "nominal_atomic_percent": {"O": 67.53, "Sr": 9.09, "Ta": 23.38}, "method": "One cell of this glass, which learned potentials quenched from the melt and DFT then relaxed. One cell's values scatter about the glass's. Springs kept the hot anions from pairing. So fast a quench leaves more disorder than a real glass has, and the composition may really crystallise or unmix. VASP then calculated the cells in r²SCAN+rVV10 at one k-point, without spin. A cell counts as relaxed if no force is over 0.15 eV/Å. A learned potential proposes how the ions follow a strain or a field, and directions in which it slides are pinned. That can leave one cell's modulus a fifth too high. The moduli are Voigt's averages, an upper bound. Neighbours are counted within 1.32 times the cation's usual distance to its three nearest anions, and their means are over the cations. The mean bond length averages each kind of bond's median. The formation energy is from the elements' crystals and molecules, whose runs had their own cutoff and k-meshes, with no correction. The electrons' responses are plain r²SCAN's. The spectrum is of independent electrons on a finer mesh, with the empty bands raised by HSE06's shift. Tauc's line is fitted where α is 30,000 to 200,000 per cm, and no gap is given where it ends well below the cells' lowest transitions. The index is at 633 nm, from ε∞ in a finite field, with that spectrum's dispersion.", "check_against_measurements": {"summary": "Against measurements on dense films and bulk glasses of oxides and oxynitrides, this method's mean error, and its root-mean-square error in a change, were: density 1% low and 5% (45 cases); Young's modulus 18% low and 21% (29 cases); index 1% high and 3% (34 cases); dielectric constant κ 3% low and 37% (76 cases); Tauc gap 13% low and 23% (31 cases, and 1 with no value). Over amorphous materials of all sorts, they were 1% high and 2% for 50 bond lengths, and 1% high and 13% for 53 coordination numbers. No formation energy or thermal conductivity was compared.", "properties": {"density": {"bar": "met", "least_change_taken_as_resolved": "12%"}, "Young's modulus": {"bar": "missed, with an error in a change of 21% (23% among films), against a bar of 11% and 64% for predicting no change", "least_change_taken_as_resolved": "26%"}, "refractive index": {"bar": "missed, with an error in a change of 4.1% among films, against a bar of 3.5% and 19% for predicting no change", "least_change_taken_as_resolved": "7%"}, "dielectric constant κ": {"bar": "missed, with an error in a change of 37% (45% among films), against a bar of 15% and 90% for predicting no change", "least_change_taken_as_resolved": "57%"}, "Tauc gap": {"bar": "missed, with an error in a change of 23%, against a bar of 9% and 39% for predicting no change", "least_change_taken_as_resolved": "26%"}, "mean bond length": {"bar": "missed, with an error in a change of 2.7% among films, against a bar of 2% and 22% for predicting no change", "least_change_taken_as_resolved": "4%"}, "mean coordination number": {"bar": "missed, with an error in a change of 13% (15% among films), against a bar of 10% and 69% for predicting no change", "least_change_taken_as_resolved": "17%"}}}, "atoms_in_the_cell": {"O": 69, "Sr": 9, "Ta": 24}, "density_g_per_cm3": 7.111, "youngs_modulus_gpa": 77.194, "mean_coordination": 6.424, "mean_bond_length_angstrom": 2.184, "formation_energy_ev_per_atom": -3.145, "static_dielectric_constant": 18.36, "refractive_index": 2.007, "tauc_gap_ev": 4.715, "bulk_modulus_gpa": 65.839, "shear_modulus_gpa": 29.585, "electronic_dielectric_constant": 3.879, "hse06_gap_between_levels_at_gamma_ev": 4.763, "failures": [], "structure_from_the_learned_potential": {"cubic_cell_side_angstrom": 11.379, "positions_angstrom": {"O": [[1.448, 8.996, 10.468], [0.56, 2.581, 4.559], [6.244, 2.848, 10.254], [3.695, 6.137, 5.621], [6.87, 4.769, 0.522], [9.009, 2.267, 5.492], [0.54, 4.31, 1.339], [10.344, 1.694, 8.033], [5.434, 6.226, 7.465], [4.739, 8.604, 6.025], [4.528, 2.503, 0.494], [2.548, 1.923, 6.398], [4.624, 3.813, 6.607], [10.664, 3.951, 9.99], [9.284, 8.241, 3.291], [4.386, 5.319, 9.507], [2.963, 7.071, 2.572], [7.379, 0.102, 8.487], [6.434, 8.493, 8.648], [1.665, 5.346, 10.353], [8.958, 10.982, 0.383], [4.013, 8.003, 9.739], [5.443, 0.32, 10.26], [7.558, 6.636, 2.099], [2.791, 4.269, 3.513], [2.911, 9.745, 7.65], [3.882, 9.843, 3.707], [9.332, 11.049, 2.896], [7.281, 9.47, 1.776], [9.789, 9.714, 9.251], [8.854, 8.176, 0.079], [8.579, 2.3, 11.279], [4.428, 1.566, 8.239], [3.3, 4.615, 1.101], [6.092, 7.35, 11.314], [0.789, 6.784, 1.012], [6.221, 5.655, 4.355], [0.943, 11.201, 2.063], [10.708, 6.853, 10.068], [6.725, 0.963, 1.183], [8.081, 2.738, 2.351], [0.481, 11.066, 6.94], [6.524, 1.765, 6.661], [0.593, 5.745, 3.756], [7.359, 7.584, 5.677], [6.561, 10.746, 4.218], [1.971, 2.583, 10.808], [7.522, 6.123, 9.683], [1.816, 4.624, 6.398], [5.615, 3.579, 2.461], [10.582, 1.774, 1.689], [4.269, 0.963, 2.404], [8.126, 2.518, 8.625], [2.653, 0.199, 0.075], [9.131, 10.985, 6.592], [8.89, 5.408, 4.365], [5.844, 7.994, 3.653], [11.165, 1.181, 10.55], [10.421, 8.674, 5.977], [2.813, 3.695, 8.588], [10.921, 9.227, 0.867], [4.789, 10.031, 1.165], [4.36, 0.006, 5.932], [9.511, 5.412, 0.658], [2.013, 2.265, 2.043], [1.667, 9.321, 5.082], [2.472, 6.783, 7.867], [4.053, 2.446, 4.459], [0.428, 8.515, 8.321]], "Sr": [[6.867, 9.866, 6.565], [7.053, 3.419, 4.516], [0.87, 7.021, 5.801], [5.161, 6.126, 2.011], [10.314, 3.879, 3.143], [2.163, 9.153, 1.515], [11.335, 0.034, 4.451], [7.141, 9.89, 10.53], [1.708, 1.293, 8.592]], "Ta": [[3.371, 9.799, 5.542], [8.698, 1.401, 7.05], [7.976, 6.908, 3.955], [9.83, 2.347, 9.829], [11.286, 5.396, 11.304], [4.449, 0.405, 0.554], [7.926, 6.405, 0.152], [3.585, 5.131, 7.562], [10.627, 9.796, 7.363], [5.418, 6.83, 5.62], [1.765, 5.687, 2.343], [0.962, 1.234, 0.902], [5.738, 9.747, 2.99], [2.433, 8.42, 8.836], [8.788, 1.038, 1.596], [3.813, 2.847, 2.437], [10.877, 8.653, 10.375], [4.544, 1.856, 6.325], [6.235, 1.548, 8.932], [9.189, 9.404, 1.789], [2.986, 4.106, 10.538], [6.605, 2.94, 0.806], [2.111, 3.312, 5.131], [5.761, 6.993, 9.422]]}}, "structure_relaxed_by_dft": {"cubic_cell_side_angstrom": 11.334, "positions_angstrom": {"O": [[1.489, 8.925, 10.481], [0.529, 2.607, 4.549], [6.166, 2.873, 10.167], [3.646, 6.103, 5.605], [6.848, 4.763, 0.505], [8.971, 2.259, 5.432], [0.565, 4.298, 1.354], [10.309, 1.681, 7.982], [5.408, 6.186, 7.414], [4.689, 8.558, 5.992], [4.46, 2.525, 0.448], [2.512, 1.915, 6.367], [4.579, 3.796, 6.571], [10.644, 3.929, 9.933], [9.286, 8.23, 3.302], [4.398, 5.3, 9.467], [2.993, 7.055, 2.545], [7.375, 0.105, 8.425], [6.471, 8.432, 8.569], [1.742, 5.313, 10.375], [8.884, 10.947, 0.385], [4.074, 8.001, 9.693], [5.433, 0.306, 10.202], [7.572, 6.62, 2.089], [2.79, 4.28, 3.528], [2.902, 9.74, 7.633], [3.854, 9.802, 3.69], [9.293, 11.03, 2.895], [7.254, 9.424, 1.77], [9.725, 9.683, 9.217], [8.875, 8.148, 0.079], [8.507, 2.287, 11.219], [4.396, 1.519, 8.18], [3.281, 4.597, 1.145], [6.129, 7.326, 11.243], [0.756, 6.78, 1.036], [6.2, 5.629, 4.293], [0.929, 11.182, 2.106], [10.686, 6.808, 10.024], [6.637, 0.97, 1.166], [8.036, 2.742, 2.328], [0.482, 10.996, 6.89], [6.487, 1.769, 6.612], [0.613, 5.716, 3.782], [7.313, 7.537, 5.675], [6.538, 10.748, 4.189], [1.941, 2.556, 10.787], [7.55, 6.073, 9.625], [1.789, 4.612, 6.443], [5.586, 3.556, 2.426], [10.528, 1.793, 1.667], [4.252, 0.965, 2.381], [8.086, 2.511, 8.586], [2.629, 0.193, 0.081], [9.097, 10.945, 6.525], [8.869, 5.395, 4.376], [5.832, 7.972, 3.646], [11.105, 1.144, 10.503], [10.292, 8.546, 6.041], [2.826, 3.651, 8.59], [10.9, 9.257, 0.859], [4.767, 9.97, 1.14], [4.32, 11.326, 5.87], [9.505, 5.348, 0.658], [1.983, 2.265, 2.055], [1.615, 9.239, 5.029], [2.456, 6.762, 7.89], [3.999, 2.436, 4.431], [0.443, 8.537, 8.341]], "Sr": [[6.833, 9.813, 6.521], [7.01, 3.403, 4.48], [0.803, 6.954, 5.843], [5.17, 6.13, 1.964], [10.263, 3.895, 3.111], [2.14, 9.138, 1.578], [11.282, 0.103, 4.447], [7.095, 9.817, 10.486], [1.704, 1.23, 8.552]], "Ta": [[3.306, 9.74, 5.535], [8.652, 1.403, 7.003], [7.97, 6.905, 3.954], [9.785, 2.328, 9.776], [11.298, 5.359, 11.233], [4.44, 0.399, 0.556], [7.955, 6.366, 0.148], [3.565, 5.119, 7.546], [10.551, 9.754, 7.351], [5.375, 6.794, 5.558], [1.765, 5.687, 2.34], [0.952, 1.225, 0.894], [5.701, 9.729, 2.975], [2.465, 8.405, 8.848], [8.741, 1.052, 1.6], [3.768, 2.871, 2.435], [10.848, 8.62, 10.335], [4.511, 1.834, 6.267], [6.194, 1.532, 8.882], [9.171, 9.379, 1.779], [3.054, 4.016, 10.516], [6.559, 2.939, 0.765], [2.082, 3.331, 5.134], [5.791, 6.93, 9.352]]}}, "run_times": ["melt and quench on the learned potential PET-MAD-S 1.6 (with VASP's single points, to correct its pressure), 6 runs (102 to 104 atoms): 4,953 to 8,450 s each on 4 vCPUs (AMD EPYC).", "r²SCAN+rVV10 relaxation in VASP, 6 runs (102 to 104 atoms): 557 to 1,632 s each on 16 vCPUs (AMD EPYC, Intel Xeon).", "r²SCAN response to a field in VASP, 4 runs (102 to 104 atoms): 935 to 3,494 s each on 16 vCPUs (AMD EPYC, Intel Xeon).", "r²SCAN response to a field in VASP (again, by damped steps, as the Born charges had missed their sum rule) (102 atoms): 3,968 s on 16 vCPUs (AMD EPYC).", "r²SCAN+rVV10 force constants in VASP, 4 runs (102 to 104 atoms): 395 to 772 s each on 16 vCPUs (AMD EPYC, Intel Xeon).", "r²SCAN+rVV10 elastic constants in VASP, 5 runs (102 to 104 atoms): 896 to 1,693 s each on 16 vCPUs (AMD EPYC, Intel Xeon).", "HSE06 levels in VASP, 4 runs (102 to 104 atoms): 137 to 237 s each on 16 vCPUs (AMD EPYC, Intel Xeon).", "r²SCAN optical spectrum in VASP, 4 runs (102 to 104 atoms): 671 to 1,007 s each on 16 vCPUs (AMD EPYC, Intel Xeon).", "r²SCAN+rVV10 elastic constants in VASP, with no result: 1,144 s on 16 vCPUs (AMD EPYC)."]}